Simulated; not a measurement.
{"material": "amorphous Si₈₇B₁₃ oxynitride with 31% N", "nominal_atomic_percent": {"B": 4.86, "N": 19.41, "O": 43.21, "Si": 32.52}, "how_its_cells_were_made": "The learned potential PET-MAD-S 1.6 cooled 6 melts of about 99 atoms (starting temperature 4100 to 4400 K) at 110 to 120 K/ps, with its pressure corrected to DFT's, to 45% of their starting temperature, and then to 300 K in a few ps. VASP, in r²SCAN+rVV10 without spin, then relaxed each glass's atoms and volume at 0 K. Springs kept the hot anions from pairing. So fast a quench leaves more disorder than a real glass has, and the composition may really crystallise or unmix.", "caution": "Some of these results are doubtful; see the notes after them.", "cell": "Number 5 of 6. One cell's values scatter about the glass's.", "atoms_in_the_cell": {"B": 5, "N": 19, "O": 41, "Si": 31}, "structure": {"method": "A learned potential's quench, last relaxed in r²SCAN+rVV10 by our DFT code.", "cubic_cell_side_angstrom": 11.001, "positions_angstrom": {"B": [[10.98, 3.97, 10.03], [1.21, 8.87, 6.3], [8.75, 3.72, 8.46], [7.63, 10.03, 5.42], [9.76, 5.06, 3.74]], "N": [[6.53, 9.24, 2.63], [6.72, 0.04, 4.86], [9.31, 5.4, 2.58], [9.92, 4.74, 5.07], [0.8, 0.21, 9.21], [5.46, 0.99, 2.61], [6.59, 6.37, 3.18], [4.7, 2.69, 0.49], [0.87, 5.14, 10.03], [10.85, 0.38, 3.77], [9.25, 7.19, 6.77], [9.11, 9.81, 8.49], [2.66, 6.77, 8.8], [7.09, 8.86, 6.05], [0.51, 5.81, 7.3], [9.83, 4.37, 9.19], [2.1, 7.74, 6.09], [4.8, 4.67, 4.55], [4.53, 8.24, 10.23]], "O": [[3.34, 5.47, 6.74], [2.4, 8.71, 0.78], [8.62, 7.52, 4.25], [8.47, 7.76, 1.63], [0.32, 2.79, 10.59], [2.58, 3.35, 5.74], [10.22, 7.3, 9.2], [0.06, 9.35, 1.91], [10.68, 0.68, 0.86], [4.48, 7.69, 2.0], [3.47, 4.27, 9.6], [2.83, 1.75, 9.77], [0.08, 6.97, 4.77], [2.21, 10.34, 2.87], [3.12, 6.18, 0.35], [6.79, 1.17, 7.25], [8.95, 10.26, 5.31], [7.82, 9.59, 10.99], [2.52, 1.08, 7.24], [7.63, 3.21, 9.04], [4.92, 10.85, 0.18], [5.16, 2.36, 8.83], [4.92, 8.23, 4.59], [3.53, 10.34, 8.96], [7.26, 0.79, 9.75], [7.4, 3.98, 4.7], [8.75, 10.48, 2.23], [1.89, 7.8, 3.15], [10.5, 0.66, 6.71], [0.29, 8.97, 7.34], [4.85, 10.27, 6.44], [2.43, 1.09, 4.64], [8.78, 3.68, 7.09], [2.23, 5.54, 4.43], [9.09, 2.04, 5.02], [4.67, 1.78, 5.82], [6.2, 9.74, 8.98], [1.28, 9.88, 5.4], [4.81, 7.88, 7.38], [9.67, 1.24, 9.28], [6.85, 6.21, 5.82]], "Si": [[6.23, 10.79, 3.29], [10.92, 1.25, 10.36], [3.38, 4.71, 5.28], [5.72, 0.64, 6.13], [2.42, 0.57, 8.77], [4.06, 7.64, 8.74], [4.83, 9.93, 9.87], [10.32, 0.11, 8.24], [5.37, 8.77, 6.09], [6.3, 5.23, 4.55], [4.07, 2.8, 9.98], [9.85, 0.63, 5.2], [5.01, 1.24, 1.08], [8.27, 6.69, 2.85], [10.35, 10.8, 2.2], [8.72, 3.55, 5.5], [9.88, 8.31, 7.95], [5.63, 7.79, 3.13], [3.05, 1.84, 5.91], [7.93, 7.41, 5.72], [10.78, 5.79, 8.88], [3.65, 7.68, 0.64], [1.62, 9.01, 2.15], [10.43, 6.13, 6.0], [1.47, 10.93, 4.19], [6.71, 1.92, 8.72], [7.9, 9.25, 1.56], [1.68, 7.03, 4.53], [2.51, 5.49, 10.03], [2.13, 6.39, 7.19], [7.68, 10.23, 9.51]]}}, "density": {"method": "The volume that VASP's r²SCAN+rVV10 gave after the learned potential's quench.", "known_error": "It was 4% from the measured density (root mean square) in 45 oxide glasses and dense films.", "g_per_cm3": 2.3}, "thermal_conductivity": {"method": "Calculated by the harmonic theory of Allen and Feldman, in r²SCAN+rVV10 without spin, by our plane-wave PAW DFT code. That relaxed the cell's atoms again at its volume, to 0.003 eV/Å, and found its force constants by perturbation theory, at 500 eV and Γ. They were interpolated to 4×4×4 wavevectors, with the long-ranged forces of the Born charges. A mode's diffusivity sums its couplings to the others by the heat flux, and we gave that sum's delta function a Gaussian's standard deviation of 1.7 meV, which is four spacings of the lower half of the modes. The modes have Bose–Einstein statistics, and the structure is frozen at every temperature. Anharmonicity, the long free paths of sound waves, any electrons' heat and a film's interfaces are left out.", "known_error": "It usually reads low, and it failed its check on films. For about 55 bulk oxide glasses at room temperature, it gave a median 0.8 of the measured value, and 0.65 to 1.1 for eight in ten. About a quarter of those were measured as diffusivities, which we multiplied by our own heat capacities. For 19 oxide and nitride films the median was 0.8 too, but that range was 0.5 to 1.6, and it predicted the changes between one laboratory's films no better than assuming none. In–Zn and In–Ga–Zn oxides read 0.45 to 0.75, and no oxide of Hf or Zr could be checked. Other temperatures are nearly unchecked, and the cold values can be much lower still, as Si₃N₄'s was at 100 K.", "at_300_k_w_per_m_k": 0.903, "along_x_y_and_z_at_300_k_w_per_m_k": [0.918, 0.948, 0.843], "by_temperature_w_per_m_k": {"100 K": 0.398, "150 K": 0.588, "200 K": 0.725, "250 K": 0.826, "300 K": 0.903, "400 K": 1.01, "500 K": 1.08, "600 K": 1.12}}, "dielectric_response": {"method": "Perturbation theory in r²SCAN+rVV10 by our DFT code, on a shifted 2×2×2 mesh, with the ions' part from the harmonic modes at Γ. One soft mode can dominate that part in a cell.", "known_error": "These weren't themselves checked against measurements. In 356 oxide cells both constants were a median 2% above those of a method in VASP, whose static constant erred by about 25% against measured oxides. That one was 1.6 to 1.8 times too high for five of nine films with much La or Zr, and only 0.4 to 0.6 of the four highest measured constants, those of Nb₂O₅, SrTa₂O₆, LaLuO₃ and a bismuth borate.", "electronic_dielectric_constant": 2.55, "static_dielectric_constant": 4.59, "mean_born_charges_e": {"B": 1.98, "N": -1.92, "O": -1.73, "Si": 3.14}}, "notes_on_the_results": {"caution": ["In this cell, as last relaxed in r²SCAN+rVV10 by our DFT code, boron has only two neighbours within 2 Å at 1 of 5 sites. The learned potential's fast quench often leaves such atoms, which a real glass needn't have. In r²SCAN+rVV10, cells with them typically have a harmonic mode at 1,800 to 2,100 cm⁻¹, which cells without them lack."]}, "run_times": ["r²SCAN+rVV10 relaxation, perturbation theory with a field and Allen–Feldman sums in our DFT code (96 atoms): 442 s on 16 vCPUs (AMD EPYC)."]}